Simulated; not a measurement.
{"material": "amorphous SiO₂/largely crystalline HfO₂ with an oxide layer of 50% Ba and 50% Nb", "family": "dipole layers between amorphous silica and largely crystalline hafnia", "design": {"dopant": "Ba", "codopant": "Nb", "share": 50}, "added_cations_1e14_per_cm2": {"Ba": 3.63, "Nb": 3.63}, "method": "Learned potentials made this structure. NEP89 quenched the two films, and PET-MAD relaxed them, and then, with every mass set to 25 u, melted the middle of the stack at 5000 K, held it at 3200 K for 4.5 ps, cooled it to 1400 K in 9 ps and then to 100 K, and relaxed it. r²SCAN at 500 eV (PAW, Γ point, dipole correction) then relaxed it for up to 12 steps, towards 0.12 eV/Å. Atoms tagged 0 stayed where the potentials put them, and those tagged 2 moved as one body. The undoped stacks' and crystalline oxides' values were calculated beforehand in the DFT code, with the same PAW files. A threshold shift is the vacuum step of a blank, which is the same stack with a layer of HfO₂, less this stack's.", "check_against_measurements": "This method missed its check: for six elements, differences between mean shifts were 0.32 V off, where 0.25 was allowed and predicting no change gives 0.44. That supports a large change's direction, and not its size. The other quantities are unchecked. No measured shift was compared for Ba. No measured shift was compared for Nb.", "limits": "There is no silicon channel, gate metal or fixed charge, and the layer was put at the interface by hand. The potentials have no explicit long-range electrostatics. PET-MAD's energies favour large dipoles more than r²SCAN's do, so it probably exaggerates differences between layers. The slab's free faces can set its gap. The melt's height is fixed by an assumed volume for each oxide, which the added thickness mostly repeats.", "note": "This is one small glass. Its step scatters from glass to glass by 0.6 to 1.2 V, depending on the layer, so only the mean of many is a prediction. A state's shares are as the DFT code divides it among the atoms, and another division would give other shares.", "zero_of_the_shifts": "The blank only adds HfO₂ to HfO₂, which should shift nothing, yet its vacuum step lies 0.26 ± 0.05 V from that of the stack with no layer, for an unknown cause. So the zero of these shifts is unsure by about that much, and those from the blank were mostly more negative than the measured ones.", "threshold_shift_of_all_cells_V": {"mean": -0.804, "standard_error": 0.074, "cells": 128, "mean_from_the_stack_with_no_layer": -0.539}, "r2SCAN": {"vacuum_step_hafnia_less_silica_eV": -2.095, "slab_gap_eV": 3.008, "highest_filled_state_shares": {"O": 0.94, "Si": 0.05, "Hf": 0.0, "Ba": 0.01, "Nb": 0.0}, "lowest_empty_state_shares": {"O": 0.33, "Si": 0.0, "Hf": 0.06, "Ba": 0.01, "Nb": 0.59}, "threshold_shift_V": 1.348, "largest_force_left_eV_per_angstrom": 0.111, "dopants": {"Ba": {"effective_coordination_number": 4.93, "oxygen_bond_angstrom": 2.688, "share_of_its_oxygens_on_Si": 0.41, "share_of_its_oxygens_on_Hf": 0.45}, "Nb": {"effective_coordination_number": 4.52, "oxygen_bond_angstrom": 1.913, "share_of_its_oxygens_on_Si": 0.24, "share_of_its_oxygens_on_Hf": 0.53}}, "Si_O_Si_bridges": 44, "oxygens_on_one_Si": 8, "O_O_bonds": 0}, "structure_from_the_learned_potentials": {"cell_angstrom": [10.5, 10.5, 30.0], "elements": "O Si Si O Si Si O O O O O O O O Si Si O Si O O Si O Si O O O O O O O O O Si Si Si Si O Si O O O O O O O O O Si Si Si O O Si O Si Si Si O O Si O Si O O O O O O O O Si O O O O Hf O Hf Hf O O Hf O O Hf O O O O O O O O O Hf O O O O Hf Hf O Hf Hf Hf O O Hf O Hf O O Hf Hf Hf O Hf O Hf Hf O Hf O O O O O O O O O O O O Hf O O Hf O O Hf Hf O O O O O O Ba Nb O O Nb Nb O Ba Nb O Ba O O Ba O O O O", "tags": "0011110101001001111010101000011110000011100111111000010001011110000010012121122121112112222211121212122112222122222112121111111221211112222112121111111111111111111111", "positions_angstrom": [[3.792, 8.636, 7.847], [7.759, 6.128, 6.114], [8.856, 1.035, 9.382], [5.225, 0.139, 11.642], [10.403, 8.868, 9.072], [1.778, 10.128, 11.36], [2.529, 9.743, 5.918], [4.486, 4.973, 10.075], [0.84, 8.974, 7.721], [9.737, 7.396, 9.124], [9.82, 1.981, 8.25], [0.315, 0.647, 6.23], [0.744, 9.289, 10.429], [5.934, 2.507, 5.824], [5.158, 8.145, 8.588], [5.562, 1.497, 12.549], [3.067, 7.252, 14.656], [3.03, 1.608, 9.169], [3.336, 5.986, 12.359], [5.305, 6.587, 8.206], [0.454, 1.003, 14.028], [7.894, 6.068, 7.725], [4.086, 6.855, 13.406], [7.062, 10.428, 5.778], [6.33, 3.051, 9.794], [6.581, 5.103, 5.666], [7.075, 1.338, 7.976], [5.059, 8.904, 5.541], [7.426, 7.683, 5.705], [5.078, 8.48, 10.169], [4.459, 6.365, 20.267], [4.859, 2.874, 11.85], [8.255, 5.153, 11.678], [0.003, 4.905, 6.253], [1.467, 10.311, 7.003], [2.9, 5.617, 6.047], [6.392, 8.9, 7.846], [5.436, 4.038, 6.131], [6.629, 4.908, 11.608], [5.009, 8.173, 12.845], [7.295, 0.743, 10.084], [0.161, 3.307, 6.1], [8.515, 2.015, 5.927], [8.561, 6.352, 12.666], [1.123, 0.15, 12.792], [2.542, 0.848, 10.599], [2.763, 3.12, 9.463], [8.721, 2.164, 12.191], [6.119, 1.547, 9.236], [7.073, 1.446, 6.357], [10.377, 5.223, 7.852], [4.625, 1.343, 8.555], [3.629, 8.592, 6.211], [8.796, 5.194, 10.115], [6.535, 8.962, 6.207], [9.963, 1.967, 6.63], [4.356, 5.309, 8.471], [3.602, 3.777, 14.598], [9.2, 5.596, 5.532], [5.557, 3.997, 10.835], [2.979, 9.111, 11.732], [4.583, 9.142, 11.572], [9.27, 10.025, 8.976], [1.372, 5.433, 5.579], [4.016, 4.548, 5.46], [2.956, 5.472, 7.673], [5.168, 4.098, 7.747], [2.117, 0.875, 8.076], [9.562, 1.596, 13.456], [3.246, 7.139, 5.639], [9.157, 5.873, 8.705], [7.175, 1.801, 12.506], [4.275, 7.436, 24.54], [2.501, 1.409, 18.943], [0.778, 10.251, 24.495], [6.094, 10.379, 20.374], [4.326, 9.136, 20.857], [0.777, 3.631, 23.005], [4.278, 8.882, 23.018], [0.707, 3.918, 20.826], [6.029, 5.046, 22.523], [2.549, 5.282, 20.358], [7.515, 6.364, 19.872], [7.994, 9.698, 16.604], [4.276, 3.63, 23.007], [0.744, 1.155, 20.722], [7.784, 1.174, 20.606], [6.029, 10.296, 22.533], [0.776, 4.996, 24.48], [7.775, 10.25, 24.494], [7.779, 4.997, 24.48], [2.527, 5.045, 22.524], [7.812, 3.908, 20.858], [10.457, 0.218, 15.414], [2.532, 0.084, 20.468], [7.774, 2.192, 24.536], [9.624, 9.276, 18.568], [7.774, 7.437, 24.539], [3.987, 8.126, 17.066], [6.026, 6.292, 24.11], [7.945, 7.827, 18.399], [4.275, 2.19, 24.538], [0.777, 8.884, 23.02], [0.818, 2.577, 19.219], [7.736, 2.517, 19.143], [2.528, 2.516, 22.723], [9.527, 7.77, 22.728], [7.777, 8.884, 23.019], [9.526, 10.296, 22.538], [6.056, 5.108, 20.431], [6.026, 7.769, 22.727], [2.526, 10.297, 22.536], [9.526, 6.291, 24.11], [9.525, 1.049, 24.119], [2.526, 6.292, 24.11], [0.648, 9.086, 20.825], [9.516, 5.294, 20.317], [0.777, 2.193, 24.535], [9.531, 10.406, 20.457], [6.026, 1.045, 24.117], [2.495, 9.174, 19.05], [0.823, 7.85, 19.067], [3.807, 2.635, 16.98], [9.441, 3.85, 18.868], [0.81, 6.402, 20.568], [1.108, 7.753, 16.934], [4.339, 1.128, 20.61], [9.526, 2.517, 22.724], [4.281, 10.248, 24.492], [9.674, 6.643, 18.716], [4.278, 4.996, 24.48], [7.71, 6.893, 16.756], [6.063, 3.788, 18.912], [6.022, 1.273, 18.774], [4.178, 8.014, 19.093], [9.528, 5.045, 22.523], [6.025, 2.517, 22.724], [7.776, 3.632, 23.006], [2.527, 7.771, 22.728], [4.253, 3.866, 20.844], [4.225, 2.573, 19.145], [2.527, 1.047, 24.118], [7.86, 9.161, 20.837], [0.777, 7.437, 24.539], [6.087, 8.836, 18.878], [6.568, 3.763, 15.779], [4.242, 5.508, 16.85], [1.447, 2.218, 14.48], [9.178, 4.711, 16.402], [2.224, 3.205, 16.053], [2.486, 3.89, 18.961], [9.62, 1.242, 18.838], [9.334, 0.357, 16.998], [2.687, 6.911, 16.484], [0.777, 2.531, 17.089], [5.806, 0.876, 16.191], [5.028, 4.64, 15.433], [5.024, 1.217, 13.987], [2.228, 3.826, 11.787], [8.949, 3.772, 12.254], [9.445, 1.631, 10.82], [7.417, 7.789, 14.268], [5.364, 6.103, 14.218], [2.523, 6.638, 18.723], [8.229, 1.858, 16.962], [1.652, 4.985, 16.166]]}, "structure_after_r2SCAN": {"cell_angstrom": [10.5, 10.5, 30.0], "elements": "O Si Si O Si Si O O O O O O O O Si Si O Si O O Si O Si O O O O O O O O O Si Si Si Si O Si O O O O O O O O O Si Si Si O O Si O Si Si Si O O Si O Si O O O O O O O O Si O O O O Hf O Hf Hf O O Hf O O Hf O O O O O O O O O Hf O O O O Hf Hf O Hf Hf Hf O O Hf O Hf O O Hf Hf Hf O Hf O Hf Hf O Hf O O O O O O O O O O O O Hf O O Hf O O Hf Hf O O O O O O Ba Nb O O Nb Nb O Ba Nb O Ba O O Ba O O O O", "tags": "0011110101001001111010101000011110000011100111111000010001011110000010012121122121112112222211121212122112222122222112121111111221211112222112121111111111111111111111", "positions_angstrom": [[3.792, 8.636, 7.847], [7.759, 6.128, 6.114], [8.824, 1.01, 9.321], [5.146, 0.32, 11.488], [10.369, 8.864, 9.028], [1.764, 10.147, 11.234], [2.529, 9.743, 5.918], [4.537, 4.968, 10.059], [0.84, 8.974, 7.721], [9.716, 7.39, 9.131], [9.82, 1.981, 8.25], [0.315, 0.647, 6.23], [0.7, 9.297, 10.37], [5.934, 2.507, 5.824], [5.158, 8.145, 8.588], [5.558, 1.57, 12.519], [2.967, 7.366, 14.282], [3.033, 1.648, 9.134], [3.412, 6.201, 12.011], [5.305, 6.587, 8.206], [0.491, 0.968, 13.851], [7.894, 6.068, 7.725], [4.098, 7.012, 13.139], [7.062, 10.428, 5.778], [6.35, 3.006, 9.818], [6.581, 5.103, 5.666], [7.075, 1.338, 7.976], [5.059, 8.904, 5.541], [7.426, 7.683, 5.705], [5.178, 8.537, 10.146], [4.374, 6.286, 19.764], [4.887, 2.972, 11.883], [8.324, 5.099, 11.653], [0.003, 4.905, 6.253], [1.467, 10.311, 7.003], [2.9, 5.617, 6.047], [6.392, 8.9, 7.846], [5.436, 4.038, 6.131], [6.696, 4.924, 11.578], [5.018, 8.397, 12.768], [7.285, 0.666, 10.057], [0.161, 3.307, 6.1], [8.515, 2.015, 5.927], [8.728, 6.255, 12.655], [1.101, 0.033, 12.681], [2.476, 0.941, 10.564], [2.801, 3.172, 9.371], [8.716, 2.126, 12.124], [6.113, 1.506, 9.249], [7.073, 1.446, 6.357], [10.377, 5.223, 7.852], [4.625, 1.343, 8.555], [3.629, 8.592, 6.211], [8.837, 5.148, 10.096], [6.535, 8.962, 6.207], [9.963, 1.967, 6.63], [4.356, 5.309, 8.471], [3.568, 3.88, 14.222], [9.2, 5.596, 5.532], [5.606, 4.014, 10.818], [2.999, 9.152, 11.52], [4.594, 9.29, 11.452], [9.232, 10.004, 8.891], [1.372, 5.433, 5.579], [4.016, 4.548, 5.46], [2.956, 5.472, 7.673], [5.168, 4.098, 7.747], [2.117, 0.875, 8.076], [9.551, 1.524, 13.375], [3.246, 7.139, 5.639], [9.157, 5.873, 8.705], [7.174, 1.798, 12.44], [4.202, 7.377, 24.008], [2.428, 1.362, 18.42], [0.705, 10.191, 23.963], [6.02, 10.331, 19.852], [4.253, 9.082, 20.35], [0.704, 3.572, 22.473], [4.205, 8.823, 22.486], [0.644, 3.866, 20.282], [5.956, 4.986, 21.991], [2.466, 5.215, 19.83], [7.411, 6.314, 19.354], [7.823, 9.59, 16.183], [4.204, 3.571, 22.475], [0.671, 1.116, 20.211], [7.71, 1.127, 19.987], [5.956, 10.236, 22.001], [0.703, 4.937, 23.948], [7.702, 10.191, 23.962], [7.706, 4.938, 23.948], [2.454, 4.985, 21.992], [7.732, 3.863, 20.336], [10.537, 0.146, 15.213], [2.447, 0.047, 19.949], [7.702, 2.133, 24.004], [9.512, 9.244, 18.081], [7.702, 7.378, 24.006], [3.957, 8.089, 16.619], [5.953, 6.233, 23.578], [7.862, 7.786, 17.888], [4.202, 2.131, 24.006], [0.704, 8.825, 22.488], [0.744, 2.544, 18.678], [7.629, 2.48, 18.516], [2.455, 2.456, 22.19], [9.454, 7.71, 22.196], [7.704, 8.824, 22.486], [9.453, 10.237, 22.006], [5.988, 5.044, 19.91], [5.953, 7.71, 22.195], [2.453, 10.238, 22.003], [9.453, 6.232, 23.578], [9.452, 0.99, 23.587], [2.454, 6.233, 23.578], [0.571, 9.043, 20.31], [9.416, 5.23, 19.775], [0.704, 2.133, 24.002], [9.455, 10.382, 19.938], [5.953, 0.986, 23.584], [2.428, 9.13, 18.548], [0.732, 7.806, 18.593], [3.807, 2.543, 16.522], [9.339, 3.811, 18.325], [0.733, 6.338, 20.063], [1.018, 7.768, 16.476], [4.261, 1.072, 20.11], [9.453, 2.458, 22.192], [4.208, 10.189, 23.96], [9.583, 6.629, 18.242], [4.205, 4.937, 23.948], [7.648, 6.84, 16.27], [5.978, 3.728, 18.388], [5.89, 1.187, 18.223], [4.096, 7.939, 18.625], [9.455, 4.985, 21.99], [5.952, 2.458, 22.191], [7.702, 3.572, 22.473], [2.454, 7.711, 22.196], [4.17, 3.802, 20.322], [4.177, 2.51, 18.638], [2.454, 0.988, 23.585], [7.78, 9.121, 20.328], [0.704, 7.377, 24.007], [5.988, 8.804, 18.371], [6.68, 3.985, 15.341], [4.191, 5.47, 16.48], [1.529, 2.183, 14.154], [9.155, 4.669, 15.714], [2.281, 3.262, 15.671], [2.429, 3.86, 18.392], [9.61, 1.192, 18.3], [9.17, 0.276, 16.561], [2.553, 6.863, 16.048], [0.737, 2.655, 16.592], [5.097, 0.021, 16.014], [5.067, 4.698, 15.058], [5.058, 1.199, 13.946], [2.249, 4.01, 11.645], [8.985, 3.721, 12.246], [9.423, 1.6, 10.756], [7.486, 7.915, 13.909], [5.341, 6.24, 13.943], [2.428, 6.603, 18.236], [8.104, 1.786, 16.498], [1.626, 5.076, 15.696]]}, "run_times": ["melt and quench of 2 cells with the learned potential PET-MAD, 64 runs (166 atoms): 2,887 to 5,037 s each on 4 vCPUs (AMD EPYC, Intel Xeon).", "r²SCAN relaxation, 128 runs (166 atoms): 111 to 1,310 s each on 16 vCPUs (AMD EPYC, Intel Xeon).", "HSE06 single point, 4 runs (166 atoms): 377 to 458 s each on 16 vCPUs (AMD EPYC)."]}